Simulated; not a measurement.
{"formula": "ScCo4Sn6", "space_group": "I-42m", "property": "magnetic moments under pressure", "method": {"name": "r²SCAN, from cells of slightly less and more volume with the shape and atoms relaxed, at 0 K", "program": "dft", "known_error": "In our tests of r²SCAN on three strongly magnetic metals, the net moment's fall with pressure was within 12% of the measured one in two of them, but three times too small in YFe₂, and in 29 crystals whose d ln m/d ln V was 1 or more, another meta-GGA found no magnetic order in half, and typically differed by a factor of two in the rest."}, "notes": ["The values leave out spin–orbit coupling.", "The remaining notes are on the crystal's structure and ground state.", "r²SCAN puts the magnetic metals Cr, Fe and Co too low in energy beside many of their compounds, so one that has been made can seem unstable, most of all where that element is among its competing phases. r²SCAN puts grey tin, the reference for Sn, about 0.1 eV per atom too far below white tin, the metal (against the real difference in Mehl et al., arXiv:2010.07168). So a metal's formation energy can be about 0.1 eV too high for each Sn atom, as our fit to measured intermetallics also finds, with a wide scatter. That changes its energy above the hull only where elemental Sn is a competing phase."], "caution": "The crystal's structure or ground state is in some doubt; see the notes after the results.", "values": {"log_moment_slope_with_log_volume": 2.11, "hydrostatic_bulk_modulus_GPa": 114}, "structure": {"cell": {"a": 6.589, "c": 9.313}, "sites": [["Sc", "2a", 0, 0, 0], ["Co", "8i", 0.177, 0.177, 0.4284], ["Sn", "4c", 0, 0.5, 0], ["Sn", "8i", 0.1675, 0.1675, 0.7115]], "relaxed_in": "r²SCAN", "starting_structure": "a calculated one from the Open Quantum Materials Database"}, "ground_state": {"method": "r²SCAN", "program": "dft", "energy_above_hull_meV_per_atom": 56, "magnetic_order": "ferromagnetic"}, "notes_on_the_results": {"notes": ["With 2% less and more volume (steps of 0.02 in ln V), and the shape and atoms relaxed, in the same magnetic order, the pressure changes by +2.40 and −2.17 GPa, which is a bulk modulus of 114 GPa. Each 1% of volume changes a by 0.35% and c by 0.29%.", "The integral of the spin density's size, which is 0.20 μB per atom, changes by −4.03% when squeezed and by +4.42% when stretched, so d ln m/d ln V is 2.11. The net moment changes by −0.033 and +0.035 μB per formula unit.", "The remaining notes are on the crystal's structure and ground state.", "DFT often gives a metal weak moments that the real one lacks, so this one's may not be real."]}, "run_times": {"this_property": ["r²SCAN relaxation in a fixed cell, 5 runs (11 atoms, 432 k-points, spin-polarised): from 36 s (2 steps) to 72 s (4 steps) on 16 vCPUs (Intel Xeon), summing to 4.5 min."]}}